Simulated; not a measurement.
{"formula": "Th5Sn3", "space_group": "P6_3/mcm", "property": "Bader charges", "method": {"name": "r²SCAN, with Bader's analysis of the density", "program": "our DFT code", "known_error": "In our tests on over 100 crystals, our DFT code's and VASP's mean charges of an element differed by 0.01 e in the median, and by about 0.3 e at most, in perchlorates, where our DFT code's match a calculation with all the electrons."}, "notes": ["Sites are numbered by element in the order of the structure's list, and are given only where an element's atoms differ by 0.05 e or more.", "A Bader charge is not an oxidation state: in a salt it's usually smaller, and in an alloy it also counts how the atoms share the space.", "Our own script averages the atoms' charges, and gives any maximum of the density on a bond between two like atoms of a non-metal or metalloid to those atoms.", "Electrons between the atoms, as in an electride, count as an atom's unless the density has a maximum there.", "The values leave out spin–orbit coupling."], "caution": "The crystal's structure or ground state is in some doubt; see the notes after the results.", "values": {"mean_charges_e": {"Th": 1.01, "Sn": -1.69}, "charges_of_unlike_sites_e": {"Th1": 0.92, "Th2": 1.07}, "mean_basin_volumes_Å3": {"Th": 29.8, "Sn": 33.8}}, "structure": {"cell": {"a": 9.444, "c": 6.482}, "sites": [["Th", "4d", "1/3", "2/3", 0], ["Th", "6g", 0.2553, 0, 0.25], ["Sn", "6g", 0.6137, 0, 0.25]], "relaxed_in": "r²SCAN", "starting_structure": "a measured one from the Crystallography Open Database"}, "ground_state": {"method": "r²SCAN", "program": "our DFT code", "energy_above_hull_meV_per_atom": 10, "magnetic_order": "none"}, "notes_on_the_results": {"notes": ["The remaining notes are on the crystal's structure and ground state.", "Learned potentials relaxed some other structures of this formula and put them higher, and DFT didn't calculate them, so one may still be lower."]}, "run_times": {"this_property": ["Our DFT code, r²SCAN single point with Bader charges (16 atoms, 216 k-points): 71 s on 4 vCPUs (AMD EPYC)."]}}